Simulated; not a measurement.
{"formula": "Bi2NiMnO6", "space_group": "C2/c", "property": "phonon spectrum", "method": {"name": "harmonic phonons by finite displacements in r²SCAN+U", "program": "The DFT code for the forces and phonopy 4.13 for the interpolation, with our own scripts for the force constants and sums", "known_error": "In our tests of r²SCAN on magnetic insulators, mostly with a U, the highest optical frequency at Γ, without any longitudinal shift, was typically 1% from the measured one and at worst 35% (17 crystals), and the entropy, which lacks the spins' part, up to 22% too low (4)."}, "notes": ["The force constants are from frozen waves at 6 distinct wavevectors, on a superlattice that is at least 10 Å across.", "The LO–TO splitting is from Born charges and ε∞ found by perturbation theory with PBEsol+U, on the crystal as relaxed in PBEsol+U, with a U of 3.9 eV on Mn and 6.2 eV on Ni, so the longitudinal modes and the highest frequency are less sure than the rest.", "The sums over the modes are given whether or not the crystal survives to each temperature, and leave out anharmonicity, thermal expansion and the spins' part.", "An instability between the calculated wavevectors could be missed, as could a weak one to a uniform strain.", "The Debye temperature is that of a Debye spectrum with the same mean frequency, and can lie far from the usual one, which rests on the sound waves.", "The dispersion's lines are in the reciprocal axes of the conventional cell, and run from Γ up to the wave that doubles the primitive cell. A point with * is interpolated, which is least sure for the lowest branches, and can make a real mode imaginary. At ζ = 0 the longitudinal modes have their shift for that direction.", "Wavevectors q are in the reciprocal axes of the conventional cell.", "The vibrations are calculated without spin–orbit coupling, which can shift them with such heavy atoms.", "The remaining notes are on the crystal's structure and ground state.", "In our tests on oxides, the gap in r²SCAN with a U missed measured ones by 0.5 eV on average, and was about as often too wide as too narrow.", "r²SCAN+U can choose the wrong magnetic order, or give one to a crystal that really has none."], "caution": "The crystal's structure or ground state is in some doubt; see the notes after the results.", "values": {"has_imaginary_modes": false, "highest_frequency_cm-1": 643, "optical_frequencies_at_gamma_cm-1": [62, 64, 72, 76, 87, 91, 93, 98, 102, 103, 107, 136, 144, 180, 199, 218, 221, 230, 231, 231, 247, 265, 269, 279, 280, 290, 297, 315, 320, 329, 339, 357, 361, 370, 377, 397, 401, 404, 404, 417, 418, 445, 469, 470, 477, 484, 485, 488, 512, 519, 536, 543, 546, 555, 625, 632, 639], "frequencies_at_zone_boundary_cm-1": {"q = (0, 0, 1/2)": [45, 45, 48, 48, 72, 72, 86, 86, 87, 87, 100, 100, 107, 107, 168, 168, 181, 181, 199, 199, 233, 233, 254, 254, 267, 267, 279, 279, 310, 310, 315, 315, 330, 330, 354, 354, 378, 378, 403, 403, 409, 409, 424, 424, 472, 472, 479, 479, 486, 486, 509, 509, 528, 528, 549, 549, 625, 625, 637, 637], "q = (1/2, 1/2, 1/2)": [54, 62, 67, 72, 73, 83, 86, 89, 89, 93, 102, 128, 156, 156, 166, 182, 188, 195, 205, 213, 216, 219, 229, 238, 242, 264, 266, 283, 296, 301, 307, 327, 338, 352, 363, 384, 386, 396, 402, 408, 410, 419, 424, 434, 466, 472, 482, 488, 497, 507, 509, 517, 526, 539, 540, 566, 576, 615, 622, 642], "q = (1/2, 1/2, 0)": [54, 64, 67, 68, 74, 81, 85, 90, 93, 96, 114, 118, 151, 164, 176, 184, 186, 193, 204, 213, 214, 220, 222, 230, 244, 259, 270, 279, 290, 299, 313, 328, 332, 354, 361, 385, 387, 398, 402, 405, 408, 426, 433, 439, 462, 473, 486, 487, 492, 499, 515, 515, 532, 534, 545, 555, 604, 608, 620, 632], "q = (1, 0, 0)": [58, 64, 67, 68, 69, 71, 82, 89, 96, 96, 97, 120, 122, 138, 148, 164, 174, 200, 208, 220, 221, 234, 237, 253, 266, 273, 276, 283, 293, 301, 321, 333, 334, 337, 350, 353, 380, 386, 410, 412, 414, 431, 434, 442, 468, 469, 487, 498, 500, 513, 516, 520, 522, 522, 531, 566, 570, 620, 625, 636], "q = (1, 0, 1/2)": [62, 62, 68, 68, 71, 71, 94, 94, 95, 95, 107, 107, 120, 120, 165, 165, 181, 181, 212, 212, 234, 234, 242, 242, 262, 262, 277, 277, 297, 297, 329, 329, 341, 341, 352, 352, 386, 386, 410, 410, 424, 424, 435, 435, 466, 466, 491, 491, 502, 502, 520, 520, 528, 528, 549, 549, 601, 601, 626, 626]}, "dispersion_cm-1": {"(ζ, 0, 0)": {"ζ = 0": [0, 0, 0, 62, 64, 76, 77, 87, 93, 98, 102, 103, 107, 111, 144, 168, 180, 199, 218, 221, 230, 231, 231, 247, 269, 279, 280, 289, 297, 305, 317, 320, 329, 339, 357, 361, 370, 377, 397, 401, 404, 415, 417, 445, 448, 470, 471, 477, 484, 488, 500, 512, 519, 536, 546, 555, 600, 625, 632, 639], "ζ = 1/2*": [40, 45, 60, 64, 70, 73, 83, 92, 97, 99, 102, 108, 116, 119, 150, 176, 178, 185, 209, 219, 224, 232, 246, 247, 266, 270, 277, 293, 296, 299, 318, 320, 334, 341, 351, 358, 378, 382, 400, 403, 417, 424, 425, 443, 462, 471, 482, 486, 490, 492, 509, 513, 517, 538, 540, 549, 609, 618, 622, 637], "ζ = 1": [58, 64, 67, 68, 69, 71, 82, 89, 96, 96, 97, 120, 122, 138, 148, 164, 174, 200, 208, 220, 221, 234, 237, 253, 266, 273, 276, 283, 293, 301, 321, 333, 334, 337, 350, 353, 380, 386, 410, 412, 414, 431, 434, 442, 468, 469, 487, 498, 500, 513, 516, 520, 522, 522, 531, 566, 570, 620, 625, 636]}, "(0, ζ, 0)": {"ζ = 0": [0, 0, 0, 62, 72, 73, 76, 89, 91, 98, 102, 103, 107, 134, 136, 144, 185, 199, 218, 221, 230, 231, 237, 247, 265, 269, 279, 290, 296, 310, 315, 320, 336, 339, 357, 361, 370, 384, 401, 401, 404, 417, 418, 426, 445, 469, 477, 478, 484, 485, 512, 519, 536, 538, 543, 546, 591, 625, 632, 639], "ζ = 1/2*": [57, 61, 67, 72, 74, 78, 80, 86, 92, 108, 109, 113, 151, 162, 181, 182, 187, 202, 204, 213, 216, 221, 225, 231, 253, 254, 267, 278, 289, 297, 325, 327, 330, 331, 372, 375, 390, 395, 405, 415, 415, 421, 424, 437, 470, 473, 484, 486, 493, 495, 514, 514, 527, 539, 548, 565, 591, 610, 615, 639], "ζ = 1": [58, 64, 67, 68, 69, 71, 82, 89, 96, 96, 97, 120, 122, 138, 148, 164, 174, 200, 208, 220, 221, 234, 237, 253, 266, 273, 276, 283, 293, 301, 321, 333, 334, 337, 350, 353, 380, 386, 410, 412, 414, 431, 434, 442, 468, 469, 487, 498, 500, 513, 516, 520, 522, 522, 531, 566, 570, 620, 625, 636]}, "(0, 0, ζ)": {"ζ = 0": [0, 0, 0, 62, 64, 75, 76, 87, 93, 97, 98, 102, 103, 107, 144, 170, 180, 199, 219, 221, 230, 231, 231, 264, 269, 279, 280, 280, 297, 299, 320, 322, 329, 339, 357, 361, 371, 377, 397, 401, 404, 410, 417, 445, 463, 470, 472, 477, 484, 488, 503, 512, 519, 536, 544, 555, 606, 625, 632, 639], "ζ = 1/4*": [26, 26, 47, 58, 59, 77, 78, 83, 92, 93, 101, 102, 105, 108, 152, 170, 181, 192, 205, 212, 231, 231, 242, 265, 268, 269, 280, 280, 302, 306, 317, 318, 329, 338, 353, 358, 375, 378, 401, 401, 405, 411, 417, 436, 466, 472, 477, 478, 484, 487, 505, 511, 522, 534, 545, 554, 614, 626, 634, 640], "ζ = 1/2": [45, 45, 48, 48, 72, 72, 86, 86, 87, 87, 100, 100, 107, 107, 168, 168, 181, 181, 199, 199, 233, 233, 254, 254, 267, 267, 279, 279, 310, 310, 315, 315, 330, 330, 354, 354, 378, 378, 403, 403, 409, 409, 424, 424, 472, 472, 479, 479, 486, 486, 509, 509, 528, 528, 549, 549, 625, 625, 637, 637]}}, "density_of_states": {"bin_width_cm-1": 40, "percent_of_modes": [0, 9, 11, 4, 6, 9, 7, 6, 6, 6, 9, 4, 9, 7, 1, 5, 0]}, "mean_frequency_cm-1": 314, "mean_frequency_by_element_cm-1": {"Bi": 99, "Ni": 221, "Mn": 336, "O": 398}, "debye_temperature_of_the_mean_frequency_K": 603, "widest_gap_cm-1": 0, "zero_point_energy_meV_per_atom": 58.4, "vibrational_free_energy_meV_per_atom": {"50 K": 58, "100 K": 56, "200 K": 45, "298 K": 25, "600 K": -71, "1000 K": -256}, "vibrational_entropy_J_per_K_mol_atoms": {"50 K": 2.2, "100 K": 6.5, "200 K": 15.2, "298 K": 22.5, "600 K": 37.9, "1000 K": 50.2}, "isochoric_heat_capacity_J_per_K_mol_atoms": {"50 K": 4.0, "100 K": 8.9, "200 K": 16.3, "298 K": 20.1, "600 K": 23.5, "1000 K": 24.4}, "isochoric_specific_heat_at_298_K_J_per_g_K": 0.32, "mean_on_site_force_constant_N_per_m": {"Bi": 174, "Ni": 184, "Mn": 424, "O": 168}, "rms_displacement_along_one_axis_at_298_K_Å": {"Bi": 0.078, "Ni": 0.067, "Mn": 0.058, "O": 0.085}, "rms_displacement_along_one_axis_at_0_K_Å": {"Bi": 0.032, "Ni": 0.038, "Mn": 0.034, "O": 0.057}, "rms_displacement_by_axis_at_298_K_Å": {"Bi": {"a": 0.079, "b": 0.077, "c": 0.079}, "Ni": {"a": 0.066, "b": 0.069, "c": 0.066}, "Mn": {"a": 0.059, "b": 0.057, "c": 0.057}, "O": {"a": 0.086, "b": 0.084, "c": 0.087}}}, "structure": {"cell": {"a": 9.479, "b": 5.432, "c": 9.583, "beta": 107.8}, "sites": [["Bi", "8f", 0.1324, 0.2206, 0.6248], ["Ni", "4e", 0, 0.2379, 0.25], ["Mn", "4c", 0.25, 0.25, 0], ["O", "8f", 0.0912, 0.1938, 0.0819], ["O", "8f", 0.1512, 0.0382, 0.8426], ["O", "8f", 0.1604, 0.4648, 0.3862]], "relaxed_in": "r²SCAN+U (U = 2.4 eV on Ni and 1.7 eV on Mn)", "starting_structure": "a calculated one from the Materials Project"}, "ground_state": {"method": "r²SCAN+U", "program": "dft", "energy_above_hull_meV_per_atom": 15, "magnetic_order": "ferromagnetic"}, "notes_on_the_results": {"notes": ["The optical frequencies at Γ are without the shift of the longitudinal modes, which takes none above the highest.", "The zone's boundary is listed only where a wave doubles the cell. The softest mode there has 85% of its kinetic energy on Bi. Bi moves furthest.", "The spectrum has no gap wider than 6 cm⁻¹.", "The forces are those of its calculated ferromagnetic order at 0 K.", "The remaining notes are on the crystal's structure and ground state.", "The crystal's relaxation began in space group C2 with 20 atoms in the primitive cell, and ended within 0.03 Å of the higher symmetry of space group C2/c.", "The gap depends on the magnetic order: on the k-points of the final runs in r²SCAN+U, an order with opposed spins at +13.3 meV per Ni or Mn atom has a gap about 0.3 eV wider than the given order's."]}, "run_times": {"this_property": ["r²SCAN+U single point, 145 runs (spin-polarised): from 35 s (20 atoms, 120 k-points) to 4.4 min (40 atoms, 60 k-points) on 16 vCPUs, summing to 5.2 h.", "PBEsol+U single point (20 atoms, 48 k-points, spin-polarised): 29 s on 4 vCPUs (AMD EPYC).", "PBEsol+U single point (20 atoms, 192 k-points, spin-polarised): 16 s on 16 vCPUs (AMD EPYC).", "PBEsol+U relaxation (20 atoms, 48 k-points, spin-polarised, 9 steps): 34 s on 16 vCPUs (AMD EPYC).", "PBEsol+U single point with band energies, 2 runs (20 atoms, 192 k-points, spin-polarised): 20 s (bands at 29 k-points) and 34 s (bands at 162 k-points) on 16 vCPUs (AMD EPYC).", "PBEsol+U DFPT permittivity and Born charges with their ground state (20 atoms, 96 k-points, 640-point k-mesh for the field's response in a reduced basis, spin-polarised): 13 min on 32 vCPUs (AMD EPYC).", "phonopy, phonon spectrum and thermal properties from given force constants (20 atoms): 10 s on 4 vCPUs (AMD EPYC).", "phonopy, phonon density of states from given force constants (20 atoms): 5 s on 4 vCPUs (AMD EPYC).", "phonopy, phonon dispersion from given force constants (20 atoms): 2 s on 4 vCPUs (AMD EPYC).", "Together these used 92 vCPU-hours."]}}